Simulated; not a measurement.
{"formula": "ZnCr2O4", "space_group": "Fd-3m", "property": "the elastic constants, and the bulk, shear and Young's moduli, in a hybrid", "method": {"name": "small strains in a hybrid, starting from the crystal as relaxed in PBE0", "program": "dft", "run_in": "PBE0", "as_run": ["The DFT code strained the relaxed crystal in PBE0. Its stresses aren't corrected for its coarse k-mesh, since r²SCAN may not hold this insulator's state."], "in_general": "The crystal is strained slightly along each independent direction, in the hybrid that relaxed it and its own magnetic order. Each cell's atoms are relaxed on a coarse k-mesh, and r²SCAN's change of stress on a fine one corrects for that, except in a magnetic or correlated insulator, or where a strain nearly closes r²SCAN's gap. The moduli are Hill's means at 0 K. The DFT code relaxes the crystal and each strained cell's atoms, and gives the stresses. Our own scripts combine them and fit the constants."}, "notes": ["The DFT code strained the relaxed crystal in PBE0. Its stresses aren't corrected for its coarse k-mesh, since r²SCAN may not hold this insulator's state."], "values": {"bulk_modulus_in_GPa": 202, "shear_modulus_in_GPa": 84, "Young's_modulus_in_GPa": 222}, "structure": {"origin_choice": 2, "cell": {"a": 8.319}, "sites": [["Zn", "8a", 0.125, 0.125, 0.125], ["Cr", "16d", 0.5, 0.5, 0.5], ["O", "32e", 0.2618, 0.2618, 0.2618]], "relaxed_in": "PBE0", "starting_structure": "a measured one from the Crystallography Open Database"}, "notes_on_the_results": {"notes": ["Elastic constants in GPa (atoms relaxed under strains of about 1%, averaged over magnetic domains): C₁₁ = 289, C₁₂ = 158, C₄₄ = 99.9.", "A polycrystal, by Hill's mean: bulk modulus 202 GPa, shear modulus 84.3 GPa, Young's modulus 222 GPa, Poisson's ratio 0.32."]}, "run_times": {"this_calculation": ["PBE0 relaxation in a fixed cell for the elastic constants, 5 runs (28 atoms, 32 k-points, spin-polarised): from 5.2 min (2 steps) to 24 min (5 steps) on 16 vCPUs, summing to 76 min."]}}